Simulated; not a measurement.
{"material": "Fm-3m NbN(100) on C2/m TaSb₂(001)", "family": "joints between two conductors", "design": {"substrate": "TaSb2", "film": "NbN", "fit": 1}, "method": "One abrupt interface between two stoichiometric slabs in vacuum, at 0 K, with the film strained to the substrate. Indices are on the axes of each space group's standard setting. Each crystal was relaxed beforehand in r²SCAN+rVV10 in VASP. The learned potential PET-MAD ranked its faces and endings, and with D3 chose the arrangement, and but for magnetic metals and some other magnets set the film's thinning and inner displacements and each slab's far face, which DFT holds as they are. r²SCAN+rVV10 in our DFT code (PAW, 480 eV, dipole correction) relaxed up to 6 Å on each side of the interface, and the same atoms of each slab alone, for up to three pairs of endings. The values are those of the pair with the highest work of separation less the cost of its two cuts, which is the potential's less what the bare slabs gain in DFT.", "check_against_measurements": {"summary": "The works were compared with published values for 30 pairs. The 6 pairs of solid elements, whose values rest on estimated surface energies, were 0.27 J/m² off (root mean square), but the 24 of a metal on a carbide, nitride or boride, mostly measured as liquid drops and then raised by 28% (the median by which the solid metals' calculated surface energies exceed their liquids' measured surface tensions), were 1.3 J/m² too high on average, and their differences hardly beat predicting none (1.15 against 1.26 J/m²). The work functions of 41 faces, nearly all of elements, were 0.31 eV off, and 0.11 eV too low on average. Works between other compounds, and the distance, are unchecked. About a fifth of the library was added after this comparison: most of its magnets, ordered alloys and semimetals, every crystal of over 24 atoms, and those with Pr, Nd or a noble gas.", "properties": {"work of separation": {"bar": "missed, with an error in a change of 1.18 J/m², against a bar of 0.45 and 1.44 for predicting no change", "least_change_taken_as_resolved": "1.45 J/m²"}, "contact potential": {"bar": "missed, with an error in a change of 0.41 eV, against a bar of 0.30 and 0.82 for predicting no change", "least_change_taken_as_resolved": "0.45 eV"}}}, "warnings": ["Nothing tests how far the two crystals would react in time, or whether this interface could be grown. Other faces, endings or oxygen contents can give very different values."], "caution": "Some of these results are doubtful; see the notes after them.", "substrate": {"formula": "TaSb2", "space_group": "C2/m", "lattice_lengths_A": [10.245, 3.672, 8.328], "face": "(001)", "cells_in_the_ending": 1, "outer_planes_before_relaxing": "Ta, Sb at 0.6 Å, Sb at 2.2 Å, Ta at 2.7 Å", "on_the_relaxed_bare_face": "each element's outermost atom lies at a depth of 0.0 Å for Sb and 0.1 Å for Ta", "bare_work_function_eV": 3.76}, "film": {"formula": "NbN", "space_group": "Fm-3m", "lattice_lengths_A": [4.404, 4.404, 4.404], "face": "(100)", "cells_in_the_ending": 1, "outer_planes_before_relaxing": "NbN, NbN at 2.2 Å", "on_the_relaxed_bare_face": "each element's outermost atom lies at a depth of 0.0 Å for N and 0.4 Å for Nb", "note": "The lattice lengths are the unstrained crystal's, and the bare levels the strained film's.", "bare_work_function_eV": 3.23}, "fit": "12 cells of NbN(100) on 6 of TaSb₂(001), with [051] along [110], in 112.9 Å² and 216 atoms; the film is strained by +1.3% and −4.2% in the plane and +0.8% along its normal", "values": {"work_of_separation_J_per_m2": 2.24, "shortest_distance_across_A": 2.01, "contact_potential_eV": -0.53}, "standard_errors": {}, "definitions": {"work_of_separation_J_per_m2": "The energy to part the interface into two relaxed slabs, with the film still strained.", "shortest_distance_across_A": "The shortest distance between an atom of the substrate and one of the film.", "contact_potential_eV": "The film's work function less the substrate's, on the bare faces that join."}, "search": ["the learned potential PET-MAD, with D3's dispersion, relaxed 30 placings of 3 pairs of endings, and has a work of separation of 2.23 J/m² for this one", "TaSb₂ ends, before relaxing and in one cell of its face, in Ta, Sb at 0.6 Å, Sb at 2.2 Å, Ta at 2.7 Å", "NbN ends, before relaxing and in one cell of its face, in NbN, NbN at 2.2 Å"], "other_endings": ["in the same DFT with TaSb₂ ending in Sb, Ta at 2.0 Å, Sb at 2.5 Å, which ranks 0.92 J/m² behind: contact potential −1.43 eV and work of separation 1.20 J/m², with a bare work function of 4.66 eV for TaSb₂ and Nb–Sb nearest across (its joined cell's furthest atom, of Sb, moved 1.48 Å; less sure, for a rearranged joined cell and a rearranged bare slab)", "in the same DFT with TaSb₂ ending in Sb, Sb at 0.5 Å, Ta at 2.5 Å, which ranks 1.10 J/m² behind: contact potential −1.40 eV and work of separation 1.16 J/m², with a bare work function of 4.63 eV for TaSb₂ and Nb–Sb nearest across (its joined cell's furthest atom, of Sb, moved 0.57 Å)"], "bonding": "shortest distance across 2.01 Å (N–Ta, the film's atom first); contacts within 1.17 times their covalent radii and 0.7 Å of both atoms' shortest: N–Ta 5.3 per nm² at 2.01–2.21 Å, Nb–Ta 2.7 per nm² at 2.71–2.84 Å, Nb–Sb 8.0 per nm² at 2.99–3.42 Å", "structure": {"cell_A": [[-3.672, 10.245, 0.0], [-11.016, 0.0, 0.0], [0.0, 0.0, 40.32]], "symbols": "Sb Sb Ta Sb Sb Ta Sb Sb Ta Sb Sb Ta Sb Sb Ta Sb Sb Ta Sb Sb Ta Sb Sb Ta Sb Sb Ta Sb Sb Ta Sb Sb Ta Sb Sb Ta Sb Sb Ta Sb Sb Ta Sb Sb Ta Sb Sb Ta Sb Sb Ta Sb Sb Ta Sb Sb Ta Sb Sb Ta Sb Sb Ta Sb Sb Ta Sb Sb Ta Sb Sb Ta Nb N Nb N Nb N Nb N Nb N Nb N Nb N Nb N Nb N Nb N Nb N Nb N Nb N Nb N Nb N Nb N Nb N Nb N Nb N Nb N Nb N Nb N Nb N Nb N Nb N Nb N Nb N Nb N Nb N Nb N Nb N Nb N Nb N Nb N Nb N Nb N Nb N Nb N Nb N Nb N Nb N Nb N Nb N Nb N Nb N Nb N Nb N Nb N Nb N Nb N Nb N Nb N Nb N Nb N Nb N Nb N Nb N Nb N Nb N Nb N Nb N Nb N Nb N Nb N Nb N Nb N Nb N Nb N Nb N Nb N Nb N Nb N", "substrate_atoms": 72, "positions_from_the_learned_potential_A": [[-7.34, 5.59, 7.11], [-5.51, 7.75, 7.76], [-7.34, 6.78, 9.78], [-7.34, 9.69, 10.3], [-5.51, 7.47, 11.93], [-7.34, 5.27, 12.49], [-7.34, 9.51, 14.47], [-7.34, 6.76, 14.97], [-5.51, 5.88, 16.95], [-5.46, 8.8, 17.56], [-7.43, 6.57, 19.05], [-7.31, 9.42, 19.66], [-5.51, 0.47, 7.11], [-3.67, 2.63, 7.76], [-5.51, 1.65, 9.78], [-5.51, 4.57, 10.3], [-3.67, 2.35, 11.93], [-5.51, 0.15, 12.49], [-5.51, 4.38, 14.47], [-5.51, 1.64, 14.97], [-3.66, 0.77, 17.0], [-3.74, 3.64, 17.65], [-5.54, 1.32, 19.29], [-5.72, 4.48, 19.69], [-3.67, 5.59, 7.11], [-12.85, 7.75, 7.76], [-3.67, 6.78, 9.78], [-3.67, 9.69, 10.3], [-12.85, 7.47, 11.93], [-3.67, 5.27, 12.49], [-3.67, 9.51, 14.47], [-3.67, 6.76, 14.97], [-12.89, 5.84, 16.94], [-12.82, 8.75, 17.42], [-3.71, 6.66, 19.16], [-14.34, 9.53, 19.71], [-1.83, 0.47, 7.11], [-11.02, 2.63, 7.76], [-1.83, 1.65, 9.78], [-1.83, 4.57, 10.3], [-11.02, 2.35, 11.93], [-1.84, 0.15, 12.49], [-1.84, 4.38, 14.47], [-1.84, 1.64, 14.97], [-11.02, 0.72, 16.96], [-11.09, 3.6, 17.47], [-1.79, 1.41, 19.3], [-1.83, 4.59, 19.59], [-11.01, 5.59, 7.11], [-9.18, 7.75, 7.76], [-11.01, 6.78, 9.78], [-11.01, 9.69, 10.3], [-9.18, 7.47, 11.93], [-11.02, 5.27, 12.49], [-11.02, 9.51, 14.47], [-11.02, 6.76, 14.97], [-9.18, 5.83, 16.91], [-9.13, 8.8, 17.42], [-10.96, 6.55, 18.96], [-10.97, 9.23, 19.58], [-9.18, 0.47, 7.11], [-7.34, 2.63, 7.76], [-9.18, 1.65, 9.78], [-9.18, 4.57, 10.3], [-7.34, 2.35, 11.93], [-9.18, 0.15, 12.49], [-9.18, 4.38, 14.47], [-9.18, 1.64, 14.97], [-7.32, 0.74, 16.97], [-7.36, 3.65, 17.49], [-9.12, 1.47, 19.05], [-9.43, 4.28, 19.62], [-1.41, 1.17, 32.93], [-3.55, 0.75, 33.21], [-3.55, 0.75, 31.0], [-1.41, 1.18, 30.79], [-1.42, 1.17, 28.62], [-3.56, 0.75, 28.62], [-3.31, 0.89, 26.48], [-1.21, 1.43, 26.46], [-1.43, 1.27, 24.29], [-3.58, 0.84, 24.29], [-3.41, 0.88, 22.09], [-1.25, 1.28, 22.18], [-4.47, 7.15, 32.93], [-6.61, 6.72, 33.21], [-6.61, 6.73, 31.0], [-4.47, 7.15, 30.79], [-4.48, 7.15, 28.62], [-6.62, 6.72, 28.62], [-6.41, 6.86, 26.49], [-4.3, 7.43, 26.41], [-4.48, 7.26, 24.17], [-6.58, 6.81, 24.26], [-6.55, 6.88, 22.03], [-4.38, 7.26, 22.06], [-13.65, 9.71, 32.93], [-4.78, 9.28, 33.21], [-4.77, 9.29, 31.0], [-13.65, 9.71, 30.79], [-13.66, 9.71, 28.62], [-4.78, 9.28, 28.62], [-4.69, 9.53, 26.48], [-13.5, 9.87, 26.31], [-13.49, 9.81, 23.97], [-4.62, 9.41, 24.26], [-4.87, 9.42, 22.04], [-13.71, 9.8, 21.78], [-8.14, 2.03, 32.93], [-10.28, 1.6, 33.21], [-10.28, 1.61, 31.0], [-8.14, 2.03, 30.79], [-8.15, 2.03, 28.62], [-10.29, 1.6, 28.62], [-10.13, 1.81, 26.49], [-8.01, 2.15, 26.34], [-8.14, 2.17, 24.1], [-10.28, 1.69, 24.22], [-10.03, 1.77, 21.97], [-7.91, 2.21, 21.94], [-2.02, 5.44, 32.93], [-4.17, 5.01, 33.21], [-4.16, 5.02, 31.0], [-2.02, 5.45, 30.79], [-2.03, 5.44, 28.62], [-4.17, 5.02, 28.62], [-4.04, 5.27, 26.5], [-12.93, 5.6, 26.21], [-12.87, 5.54, 23.91], [-4.0, 5.17, 24.25], [-3.91, 5.16, 21.98], [-12.84, 5.49, 21.61], [-11.2, 8.0, 32.93], [-13.34, 7.58, 33.21], [-13.34, 7.58, 31.0], [-11.2, 8.01, 30.79], [-11.21, 8.0, 28.62], [-13.35, 7.58, 28.62], [-13.17, 7.7, 26.5], [-11.09, 8.13, 26.23], [-11.15, 8.14, 23.91], [-13.3, 7.66, 24.17], [-13.19, 7.68, 21.89], [-11.12, 8.25, 21.6], [-5.7, 0.32, 32.93], [-11.51, 10.14, 33.21], [-11.5, 10.14, 31.0], [-5.69, 0.32, 30.79], [-5.7, 0.32, 28.62], [-11.51, 10.14, 28.62], [-7.62, 0.02, 26.48], [-5.46, 0.58, 26.51], [-5.68, 0.39, 24.36], [-7.77, 0.02, 24.27], [-7.78, 0.15, 22.04], [-5.61, 0.47, 22.27], [-10.59, 3.73, 32.93], [-1.72, 3.31, 33.21], [-1.71, 3.31, 31.0], [-10.59, 3.74, 30.79], [-10.6, 3.74, 28.62], [-1.72, 3.31, 28.62], [-1.49, 3.53, 26.52], [-10.39, 3.93, 26.25], [-10.44, 3.87, 23.92], [-1.57, 3.44, 24.28], [-1.64, 3.29, 22.04], [-10.32, 3.89, 21.59], [-8.76, 6.29, 32.93], [-10.9, 5.87, 33.21], [-10.89, 5.87, 31.0], [-8.75, 6.3, 30.79], [-8.76, 6.3, 28.62], [-10.9, 5.87, 28.62], [-10.82, 6.04, 26.51], [-8.63, 6.47, 26.36], [-8.67, 6.42, 24.06], [-10.78, 6.01, 24.2], [-10.76, 6.01, 21.89], [-8.64, 6.43, 21.88], [-6.92, 8.86, 32.93], [-9.06, 8.43, 33.21], [-9.06, 8.44, 31.0], [-6.91, 8.86, 30.79], [-6.92, 8.86, 28.62], [-9.07, 8.43, 28.62], [-9.0, 8.65, 26.47], [-6.83, 8.98, 26.28], [-6.8, 8.98, 24.0], [-8.97, 8.54, 24.24], [-9.04, 8.53, 22.01], [-6.94, 8.98, 21.7], [-6.31, 4.59, 32.93], [-8.45, 4.16, 33.21], [-8.44, 4.17, 31.0], [-6.3, 4.59, 30.79], [-6.31, 4.59, 28.62], [-8.45, 4.16, 28.62], [-8.25, 4.31, 26.52], [-6.14, 4.77, 26.26], [-6.12, 4.7, 23.99], [-8.31, 4.31, 24.29], [-8.12, 4.31, 22.05], [-6.04, 4.78, 21.74], [-3.86, 2.88, 32.93], [-6.0, 2.45, 33.21], [-6.0, 2.46, 31.0], [-3.85, 2.88, 30.79], [-3.86, 2.88, 28.62], [-6.01, 2.45, 28.62], [-5.91, 2.68, 26.52], [-3.71, 3.08, 26.38], [-3.75, 3.03, 24.12], [-5.93, 2.56, 24.29], [-5.8, 2.57, 22.05], [-3.71, 2.95, 21.92]], "relaxed_positions_A": [[-7.34, 5.59, 7.11], [-5.51, 7.75, 7.76], [-7.34, 6.78, 9.78], [-7.34, 9.69, 10.3], [-5.51, 7.47, 11.93], [-7.34, 5.27, 12.49], [-7.34, 9.51, 14.47], [-7.34, 6.76, 14.97], [-5.49, 5.89, 16.94], [-5.48, 8.85, 17.57], [-7.34, 6.66, 18.99], [-7.32, 9.43, 19.75], [-5.51, 0.47, 7.11], [-3.67, 2.63, 7.76], [-5.51, 1.65, 9.78], [-5.51, 4.57, 10.3], [-3.67, 2.35, 11.93], [-5.51, 0.15, 12.49], [-5.51, 4.38, 14.47], [-5.51, 1.64, 14.97], [-3.67, 0.77, 17.01], [-3.72, 3.68, 17.56], [-5.51, 1.35, 19.29], [-5.57, 4.66, 19.7], [-3.67, 5.59, 7.11], [-12.85, 7.75, 7.76], [-3.67, 6.78, 9.78], [-3.67, 9.69, 10.3], [-12.85, 7.47, 11.93], [-3.67, 5.27, 12.49], [-3.67, 9.51, 14.47], [-3.67, 6.76, 14.97], [-12.88, 5.86, 16.94], [-12.83, 8.81, 17.43], [-3.67, 6.74, 19.08], [-14.38, 9.53, 19.76], [-1.83, 0.47, 7.11], [-11.02, 2.63, 7.76], [-1.83, 1.65, 9.78], [-1.83, 4.57, 10.3], [-11.02, 2.35, 11.93], [-1.84, 0.15, 12.49], [-1.84, 4.38, 14.47], [-1.84, 1.64, 14.97], [-11.01, 0.75, 16.97], [-11.08, 3.64, 17.33], [-1.82, 1.41, 19.23], [-1.84, 4.54, 19.57], [-11.01, 5.59, 7.11], [-9.18, 7.75, 7.76], [-11.01, 6.78, 9.78], [-11.01, 9.69, 10.3], [-9.18, 7.47, 11.93], [-11.02, 5.27, 12.49], [-11.02, 9.51, 14.47], [-11.02, 6.76, 14.97], [-9.16, 5.82, 16.95], [-9.13, 8.84, 17.46], [-10.92, 6.53, 18.93], [-10.98, 9.24, 19.61], [-9.18, 0.47, 7.11], [-7.34, 2.63, 7.76], [-9.18, 1.65, 9.78], [-9.18, 4.57, 10.3], [-7.34, 2.35, 11.93], [-9.18, 0.15, 12.49], [-9.18, 4.38, 14.47], [-9.18, 1.64, 14.97], [-7.31, 0.76, 17.0], [-7.36, 3.71, 17.59], [-9.13, 1.43, 19.1], [-10.09, 4.02, 19.98], [-1.32, 1.33, 32.99], [-3.46, 0.9, 33.27], [-3.46, 0.91, 31.05], [-1.31, 1.34, 30.85], [-1.32, 1.33, 28.67], [-3.47, 0.91, 28.68], [-3.3, 0.83, 26.52], [-1.25, 1.5, 26.44], [-1.5, 1.34, 24.23], [-3.62, 0.79, 24.32], [-3.41, 0.95, 22.16], [-1.23, 1.29, 22.11], [-4.38, 7.31, 32.99], [-6.52, 6.88, 33.27], [-6.52, 6.89, 31.05], [-4.37, 7.31, 30.85], [-4.38, 7.31, 28.67], [-6.53, 6.88, 28.68], [-6.62, 6.79, 26.56], [-4.44, 7.33, 26.43], [-4.51, 7.38, 24.2], [-6.57, 6.79, 24.2], [-6.57, 6.84, 21.92], [-4.41, 7.34, 22.07], [-13.56, 9.87, 32.99], [-4.68, 9.44, 33.27], [-4.68, 9.45, 31.05], [-13.55, 9.87, 30.85], [-13.56, 9.87, 28.67], [-4.69, 9.44, 28.68], [-4.74, 9.54, 26.54], [-13.56, 9.78, 26.34], [-13.49, 9.85, 23.98], [-4.6, 9.51, 24.31], [-4.92, 9.44, 22.13], [-13.75, 9.79, 21.82], [-8.05, 2.18, 32.99], [-10.19, 1.76, 33.27], [-10.19, 1.76, 31.05], [-8.05, 2.19, 30.85], [-8.06, 2.19, 28.67], [-10.2, 1.76, 28.68], [-10.17, 1.65, 26.56], [-8.09, 2.14, 26.38], [-8.18, 2.21, 24.11], [-10.31, 1.68, 24.25], [-10.02, 1.72, 21.99], [-7.88, 2.34, 21.94], [-1.93, 5.6, 32.99], [-4.07, 5.17, 33.27], [-4.07, 5.18, 31.05], [-1.93, 5.61, 30.85], [-1.94, 5.6, 28.67], [-4.08, 5.18, 28.68], [-3.88, 5.22, 26.52], [-12.92, 5.67, 25.88], [-12.9, 5.65, 23.8], [-4.02, 5.2, 24.13], [-3.9, 5.31, 21.88], [-12.81, 5.46, 21.51], [-11.11, 8.16, 32.99], [-13.25, 7.73, 33.27], [-13.25, 7.74, 31.05], [-11.11, 8.17, 30.85], [-11.12, 8.16, 28.67], [-13.26, 7.74, 28.68], [-13.27, 7.62, 26.58], [-11.19, 8.08, 26.23], [-11.13, 8.1, 23.94], [-13.31, 7.75, 24.04], [-13.25, 7.63, 21.79], [-11.16, 8.33, 21.61], [-5.6, 0.48, 32.99], [-11.42, 10.3, 33.27], [-11.41, 10.3, 31.05], [-5.6, 0.48, 30.85], [-5.61, 0.48, 28.67], [-11.42, 10.3, 28.68], [-7.66, -0.03, 26.56], [-5.51, 0.6, 26.53], [-5.76, 0.45, 24.36], [-7.8, 0.0, 24.28], [-7.83, 0.24, 22.03], [-5.64, 0.45, 22.28], [-10.5, 3.89, 32.99], [-1.62, 3.47, 33.27], [-1.62, 3.47, 31.05], [-10.49, 3.9, 30.85], [-10.5, 3.9, 28.67], [-1.63, 3.47, 28.68], [-1.6, 3.67, 26.53], [-10.42, 3.87, 26.36], [-10.42, 3.81, 24.06], [-1.56, 3.54, 24.17], [-1.64, 3.27, 21.96], [-10.37, 3.93, 21.96], [-8.66, 6.45, 32.99], [-10.8, 6.03, 33.27], [-10.8, 6.03, 31.05], [-8.66, 6.46, 30.85], [-8.67, 6.46, 28.67], [-10.81, 6.03, 28.68], [-10.94, 5.98, 26.57], [-8.77, 6.46, 26.37], [-8.71, 6.46, 24.04], [-10.79, 5.96, 24.15], [-10.77, 6.16, 21.9], [-8.67, 6.52, 21.8], [-6.83, 9.01, 32.99], [-8.97, 8.59, 33.27], [-8.96, 8.59, 31.05], [-6.82, 9.02, 30.85], [-6.83, 9.02, 28.67], [-8.97, 8.59, 28.68], [-9.12, 8.64, 26.54], [-6.89, 8.92, 26.36], [-6.77, 8.94, 24.11], [-8.96, 8.6, 24.26], [-9.09, 8.57, 22.04], [-6.98, 9.01, 21.84], [-6.21, 4.75, 32.99], [-8.36, 4.32, 33.27], [-8.35, 4.33, 31.05], [-6.21, 4.75, 30.85], [-6.22, 4.75, 28.67], [-8.36, 4.32, 28.68], [-8.22, 4.36, 26.55], [-6.06, 4.81, 26.28], [-6.1, 4.7, 23.98], [-8.3, 4.35, 24.26], [-8.15, 4.44, 22.08], [-6.05, 4.68, 21.69], [-3.77, 3.04, 32.99], [-5.91, 2.61, 33.27], [-5.9, 2.62, 31.05], [-3.76, 3.04, 30.85], [-3.77, 3.04, 28.67], [-5.91, 2.61, 28.68], [-6.02, 2.73, 26.56], [-3.77, 3.02, 26.49], [-3.7, 2.99, 24.28], [-5.94, 2.6, 24.31], [-5.77, 2.54, 22.13], [-3.72, 3.05, 22.04]], "largest_force_eV_per_A": 0.046}, "notes_on_the_results": {"warnings": ["TaSb₂ has few states at its Fermi level, which its faces, strain or doping can therefore move, and it's calculated without spin–orbit coupling."]}, "run_times": ["structure search with the learned potential PET-MAD and D3 (216 atoms): 490 s on 16 vCPUs (AMD EPYC).", "r²SCAN+rVV10 relaxation of a slab in our DFT code, 11 runs (72 to 216 atoms): 87 to 3,654 s each on 16 vCPUs (AMD EPYC, Intel Xeon).", "r²SCAN+rVV10 single point of a slab in our DFT code, 3 runs (216 atoms): 423 to 608 s each on 60 vCPUs (Intel Xeon).", "r²SCAN+rVV10 single point of a slab in our DFT code, 4 runs (72 to 144 atoms): 115 to 377 s each on 16 vCPUs (AMD EPYC, Intel Xeon)."]}